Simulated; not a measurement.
{"formula": "ZrAl2Si", "space_group": "I4/mmm", "property": "optical response and colour of a metal", "method": {"name": "r²SCAN", "program": "dft", "known_error": "In our tests on 21 metals, its reflectance near 633 nm missed the measured one by 4 percentage points in the median, but by 19 to 28 in copper, TiN and AuAl₂, and in an earlier test by 38 in VN."}, "notes": ["The spectrum is that of independent particles, without local fields or spin–orbit coupling. The free electrons' damping isn't calculated, but taken as 0.1 eV. The transitions between bands are smeared by 0.1 eV, and their lifetimes, which would smooth peaks and dips, are left out.", "A reflectance is a flat surface's at normal incidence, and the colour is that of its mirror reflection in daylight. They and ε are means over polarisations. The film is free-standing and has that mean ε, and the sunlight is AM1.5G. The sphere is far smaller than the wavelength, and a value for a range is a mean over photon energy. The dip is the lowest clear local minimum from 390 to 750 nm, and its place is only rough.", "The lowest plasmon is taken as the first energy at which ε₁ rises through zero with an ε₂ under 2, or under 5 if that zero is sharp. The strongest peak of energy loss can lie far higher. Over 8 eV ε₁ often grazes zero, so the plasmon can be many eV wide, and another zero could have counted. Its energy hasn't been tested against measurement."], "structure": {"cell": {"a": 3.84, "c": 9.042}, "sites": [["Zr", "2a", 0, 0, 0], ["Al", "4d", 0, 0.5, 0.25], ["Si", "2b", 0, 0, 0.5]], "relaxed_in": "r²SCAN", "starting_structure": "a calculated one from the Alexandria database"}, "values": {"unscreened_plasma_energy_of_free_electrons_eV": 4.84, "least_unscreened_plasma_energy_over_polarisations_eV": 4.5, "polarisation_of_plasmon_and_onset": "along c", "lowest_plasmon_eV": 17.42, "interband_onset_eV": null, "reflectance_percent": {"450 nm": 58, "550 nm": 55, "633 nm": 53, "650 nm": 52}, "permittivity_at_633_nm": {"ε1": 14, "ε2": 25}, "dip_in_reflectance": {"wavelength_nm": 700, "reflectance_percent": 51}, "interband_ε2": {"0.5 eV": 6.2, "0.75 eV": 11, "1 eV": 53, "1.25 eV": 30, "1.5 eV": 21, "2 eV": 26, "3 eV": 28, "5 eV": 12}, "colour_CIELAB": {"L*": 79, "a*": 0, "b*": -3, "C*": 3}, "sunlight_absorbed_by_an_opaque_piece_percent": 43, "daylight_through_a_10_nm_film_percent": 15, "width_of_hyperbolic_range_eV": 0.0, "absorption_of_a_small_sphere_in_water_um2_per_um3": {"400 to 700 nm": 8.3, "700 to 1350 nm": 4.5}, "mean_interband_ε2_from_800_to_2500_nm": 26}, "ground_state": {"method": "r²SCAN", "program": "dft", "energy_above_hull_meV_per_atom": 43, "magnetic_order": "none"}, "notes_on_the_results": {"notes": ["The free electrons' plasma energy is 4.84 eV (4.5 across c and 5.5 along c). The plasmon is given for light polarised along c, where the crystal conducts best. That polarisation's ε₁ first rises through zero at 0.74 eV, but with an ε₂ of 15 that is too damped to count as a plasmon. The lowest zero that is sharp, or has little loss, is the plasmon at 17.42 eV.", "Up to 8 eV, the mean ε₂ of the transitions between bands has local peaks of 53 at 1.0 eV and 29 at 2.8 eV. For light polarised along c, the ε₂ of the transitions between bands is already over 1 at 0.3 eV, the lowest energy that is looked at, so no onset is given. A clear window, in which it stays under 1 just above the plasmon, is looked for only where the plasmon lies under 5 eV.", "At 633 nm, depending on the polarisation, it reflects 55% across c and 48% along c, a contrast of 7 points.", "The absorption of a small sphere of it in water has no strong, clear peak between 0.5 and 5 eV, but rises to 43 μm² per μm³ by 5 eV. The sphere's plasmon needs ε₁ near −3.5 and a small ε₂.", "From 1.00 eV to 1.63 eV, ε₁ is negative for one polarisation and positive for another, and that is the widest of several such stretches. But to count as hyperbolic it has to be larger in size than ε₂ in both, and no such range is 0.05 eV wide. Within that stretch it comes nearest at 1.40 eV, where ε is 6.0 + 23i across c and −6.9 + 27i along c."]}, "run_times": {"this_property": ["r²SCAN single point with independent-particle optics (4 atoms, 864 k-points, 38 bands, k·p interpolation between the k-points): 22 s on 4 vCPUs (AMD EPYC)."]}}